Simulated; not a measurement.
{"formula": "NaFeNbS3", "space_group": "P2_1/m", "property": "electric field gradients and quadrupole couplings", "method": {"name": "r²SCAN", "program": "dft", "known_error": "In our tests on 74 crystals, none a known magnet or with a U, 83 quadrupole couplings lay typically 10% from the measured ones, but small ones can be far off, and in four salts with nearly degenerate d orbitals Fe's Mössbauer splittings were mostly 1.6 to 3 times too large."}, "notes": ["The gradients are for atoms at rest. Vzz is the tensor's principal value of largest size. A coupling is the size of eQVzz/h, for the isotope's tabulated quadrupole moment Q (Stone, IAEA, INDC(NDS)-0833, 2021). A site's number counts its element's sites in the structure's order.", "The gradients are those of the magnetic state, whose order, uneven filling of the orbitals or slight distortion can give a site a gradient or an asymmetry that the structure's symmetry forbids. Where it makes a site's atoms differ, the largest is given. An NQR line leaves out the hyperfine field of that order, which would split it.", "The remaining notes are on the crystal's structure and ground state.", "r²SCAN's large moments can open a gap in a chalcogenide or pnictide of Fe, Co or Ni that is really a metal, as FeSe is, though a real gap may also be over twice as wide.", "r²SCAN can choose the wrong magnetic order, or give one to a crystal that really has none.", "r²SCAN puts the magnetic metals Cr, Fe and Co too low in energy beside many of their compounds, so this crystal's energy above the hull may be too high."], "caution": "Some of these results are doubtful; see the notes after them.", "values": {"sites": {"Na": {"Vzz_1e21_V_per_m2": 0.58, "asymmetry": 0.45, "Vzz_axis": "at 89° to its shortest bond (to S)", "isotope": "23Na", "quadrupole_coupling_size_MHz": 1.46, "highest_NQR_line_MHz": 0.754}, "Fe": {"Vzz_1e21_V_per_m2": -2.29, "asymmetry": 0.1}, "Nb": {"Vzz_1e21_V_per_m2": -1.99, "asymmetry": 0.19, "isotope": "93Nb", "quadrupole_coupling_size_MHz": 15.4, "highest_NQR_line_MHz": 2.56}, "S1": {"Vzz_1e21_V_per_m2": 3.09, "asymmetry": 0.55, "isotope": "33S", "quadrupole_coupling_size_MHz": 5.18, "highest_NQR_line_MHz": 2.72}, "S2": {"Vzz_1e21_V_per_m2": 2.54, "asymmetry": 0.85, "isotope": "33S", "quadrupole_coupling_size_MHz": 4.27, "highest_NQR_line_MHz": 2.38}, "S3": {"Vzz_1e21_V_per_m2": -2.05, "asymmetry": 0.23, "isotope": "33S", "quadrupole_coupling_size_MHz": 3.44, "highest_NQR_line_MHz": 1.73}}}, "structure": {"cell": {"a": 7.493, "b": 3.498, "c": 9.1, "beta": 110.64}, "sites": [["Na", "2e", 0.2409, 0.25, 0.2215], ["Fe", "2e", 0.4164, 0.25, 0.8962], ["Nb", "2e", 0.7986, 0.25, 0.3228], ["S", "2e", 0.4217, 0.25, 0.6496], ["S", "2e", 0.7532, 0.25, 0.0387], ["S", "2e", 0.9396, 0.25, 0.6295]], "relaxed_in": "r²SCAN", "starting_structure": "a calculated one from the Open Quantum Materials Database"}, "ground_state": {"method": "r²SCAN", "program": "dft", "energy_above_hull_meV_per_atom": 29, "magnetic_order": "antiferromagnetic", "kind_of_order_is_decided_in_this_method": false}, "notes_on_the_results": {"notes": ["Where the asymmetry is near 1, Vzz's sign and axis say little.", "The remaining notes are on the crystal's structure and ground state.", "The magnetic order is undecided, since the lowest states are too close to rank with confidence.", "The gap depends on the order: in r²SCAN and on the same k-points, another state, with a net moment of 2.0 μB per formula unit, has no gap."]}, "run_times": {"this_property": ["r²SCAN single point with electric field gradients (24 atoms, 210 k-points, spin-polarised): 28 s on 16 vCPUs (AMD EPYC)."]}}